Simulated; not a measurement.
{"formula": "Rb2NiF6", "space_group": "Fm-3m", "property": "phonon spectrum", "method": {"name": "harmonic phonons by finite displacements in r²SCAN+U", "program": "Our DFT code for the forces and phonopy 4.13 for the interpolation, with our own scripts for the force constants and sums", "known_error": "In our tests of r²SCAN on insulators without moments, the highest optical frequency at Γ, without any longitudinal shift, was typically 1.3% from the measured one (91 crystals) and the entropy at 298 K 1.2% (62), with nine in ten within about 6 and 4%, but one soft polar mode was 30% too low."}, "notes": ["The force constants are from frozen waves at 6 distinct wavevectors, on a superlattice that is at least 16 Å across.", "The LO–TO splitting is from Born charges and ε∞ found by perturbation theory in our DFT code with r²SCAN+U.", "The optical frequencies at Γ are without the shift of the longitudinal modes.", "The sums over the modes are given whether or not the crystal survives to each temperature, and leave out anharmonicity and thermal expansion.", "An instability between the calculated wavevectors could be missed, as could a weak one to a uniform strain.", "The Debye temperature is that of a Debye spectrum with the same mean frequency, and can lie far from the usual one, which rests on the sound waves.", "The dispersion's lines are in the reciprocal axes of the conventional cell, and run from Γ up to the wave that doubles the primitive cell. A point with * is interpolated, which is least sure for the lowest branches, and can make a real mode imaginary. At ζ = 0 the longitudinal modes have their shift for that direction.", "The remaining notes are on the crystal's structure and ground state.", "In a compound of low-spin Fe, Co or Ni without moments, the gap in r²SCAN+U can be too wide as well as too narrow."], "values": {"has_imaginary_modes": false, "highest_frequency_cm-1": 675, "optical_frequencies_at_gamma_cm-1": [86, 86, 86, 96, 96, 96, 104, 104, 104, 259, 259, 259, 303, 303, 303, 350, 350, 350, 519, 519, 570, 646, 646, 646], "highest_longitudinal_frequency_at_gamma_cm-1": 675, "frequencies_at_zone_boundary_cm-1": {"L": [41, 41, 75, 75, 85, 97, 98, 99, 103, 103, 106, 106, 259, 262, 262, 301, 301, 312, 349, 349, 355, 520, 520, 570, 641, 641, 673], "X": [61, 61, 64, 64, 70, 98, 98, 103, 103, 108, 108, 111, 261, 261, 262, 300, 300, 313, 350, 350, 354, 518, 526, 570, 646, 646, 657]}, "dispersion_cm-1": {"(ζ, 0, 0)": {"ζ = 0": [0, 0, 0, 86, 86, 86, 96, 96, 96, 104, 104, 142, 259, 259, 259, 303, 303, 303, 350, 350, 351, 519, 519, 570, 646, 646, 675], "ζ = 1/2": [33, 33, 57, 79, 82, 82, 97, 98, 98, 106, 106, 133, 260, 260, 261, 301, 301, 308, 350, 350, 353, 519, 522, 570, 646, 646, 667], "ζ = 1": [61, 61, 64, 64, 70, 98, 98, 103, 103, 108, 108, 111, 261, 261, 262, 300, 300, 313, 350, 350, 354, 518, 526, 570, 646, 646, 657]}, "(ζ, ζ, 0)": {"ζ = 0": [0, 0, 0, 86, 86, 86, 96, 96, 96, 104, 104, 142, 259, 259, 259, 303, 303, 303, 350, 350, 351, 519, 519, 570, 646, 646, 675], "ζ = 1/2": [42, 50, 73, 73, 76, 90, 96, 99, 101, 105, 109, 117, 260, 261, 262, 301, 305, 306, 349, 351, 353, 520, 521, 570, 641, 649, 666], "ζ = 1": [61, 61, 64, 64, 70, 98, 98, 103, 103, 108, 108, 111, 261, 261, 262, 300, 300, 313, 350, 350, 354, 518, 526, 570, 646, 646, 657]}, "(ζ, ζ, ζ)": {"ζ = 0": [0, 0, 0, 86, 86, 86, 96, 96, 96, 104, 104, 142, 259, 259, 259, 303, 303, 303, 350, 350, 351, 519, 519, 570, 646, 646, 675], "ζ = 1/4*": [28, 28, 50, 82, 82, 87, 97, 98, 98, 107, 107, 130, 259, 261, 261, 302, 302, 307, 349, 349, 353, 519, 519, 570, 645, 645, 674], "ζ = 1/2": [41, 41, 75, 75, 85, 97, 98, 99, 103, 103, 106, 106, 259, 262, 262, 301, 301, 312, 349, 349, 355, 520, 520, 570, 641, 641, 673]}}, "density_of_states": {"bin_width_cm-1": 40, "percent_of_modes": [2, 14, 27, 1, 0, 0, 11, 11, 11, 0, 0, 0, 3, 4, 4, 0, 11]}, "mean_frequency_cm-1": 272, "mean_frequency_by_element_cm-1": {"Rb": 82, "Ni": 397, "F": 314}, "debye_temperature_of_the_mean_frequency_K": 522, "widest_gap_cm-1": 163, "branch_groups": [{"branches": 12, "range_cm-1": [0, 142], "kinetic_energy_percent": {"Rb": 50, "F": 41}}, {"branches": 3, "range_cm-1": [259, 262], "kinetic_energy_percent": {"F": 100}}, {"branches": 3, "range_cm-1": [300, 313], "kinetic_energy_percent": {"F": 100}}, {"branches": 3, "range_cm-1": [349, 355], "kinetic_energy_percent": {"F": 84, "Ni": 16}}, {"branches": 2, "range_cm-1": [518, 526], "kinetic_energy_percent": {"F": 100}}, {"branches": 1, "range_cm-1": [569, 570], "kinetic_energy_percent": {"F": 100}}, {"branches": 3, "range_cm-1": [641, 675], "kinetic_energy_percent": {"F": 52, "Ni": 48}}], "zero_point_energy_meV_per_atom": 50.6, "vibrational_free_energy_meV_per_atom": {"50 K": 50, "100 K": 46, "200 K": 29, "298 K": 4, "600 K": -113, "1000 K": -324}, "vibrational_entropy_J_per_K_mol_atoms": {"50 K": 4.2, "100 K": 10.7, "200 K": 21.0, "298 K": 28.7, "600 K": 44.4, "1000 K": 56.7}, "isochoric_heat_capacity_J_per_K_mol_atoms": {"50 K": 6.9, "100 K": 11.9, "200 K": 17.8, "298 K": 20.8, "600 K": 23.7, "1000 K": 24.5}, "isochoric_specific_heat_at_298_K_J_per_g_K": 0.544, "mean_on_site_force_constant_N_per_m": {"Rb": 38, "Ni": 779, "F": 147}, "rms_displacement_along_one_axis_at_298_K_Å": {"Rb": 0.141, "Ni": 0.119, "F": 0.15}, "rms_displacement_along_one_axis_at_0_K_Å": {"Rb": 0.052, "Ni": 0.044, "F": 0.069}}, "structure": {"cell": {"a": 8.408}, "sites": [["Rb", "8c", 0.25, 0.25, 0.25], ["Ni", "4a", 0, 0, 0], ["F", "24e", 0.2117, 0, 0]], "relaxed_in": "r²SCAN+U (U = 2.4 eV on Ni)", "starting_structure": "a measured one from the Crystallography Open Database"}, "ground_state": {"method": "r²SCAN+U", "program": "our DFT code", "energy_above_hull_meV_per_atom": 0, "magnetic_order": "none"}, "repeats": [{"of": "harmonic phonons", "report": ["VASP repeated the harmonic phonons with r²SCAN+U, on our DFT code's structure, at all its wavevectors. The Born charges and ε∞ are our DFT code's.", "Stability of the harmonic phonons in r²SCAN+U: no mode is imaginary at the wavevectors that were calculated, and the interpolation finds none between them, though it can miss a weak instability to a uniform strain.", "At Γ the optical modes are at 87 (×3), 95 (×3), 105 (×3), 258 (×3), 303 (×3), 349 (×3), 521 (×2), 573 and 650 (×3) cm⁻¹. That is without the field of a longitudinal wave, with which the highest is 679 cm⁻¹. No mode elsewhere is higher.", "On the zone's boundary, where a wave doubles the cell, the lowest mode at each point is 41 cm⁻¹ at L and 59 cm⁻¹ at X. The softest has 45% of its kinetic energy on Rb, 35% on F and 19% on Ni, and moves the atoms mostly across the wavevector.", "Branches, with each element's share of their kinetic energy: 12 from 0 to 142 cm⁻¹ (50% Rb, 41% F); 3 from 256 to 261 cm⁻¹ (100% F); 3 from 299 to 314 cm⁻¹ (100% F); 3 from 348 to 355 cm⁻¹ (83% F, 17% Ni); 2 from 520 to 531 cm⁻¹ (100% F); 1 from 573 to 575 cm⁻¹ (100% F); 3 from 644 to 679 cm⁻¹ (53% F, 47% Ni). The widest gap between them spans 165 cm⁻¹. The lowest gap runs from 142 to 256 cm⁻¹, and the frequency of its upper edge is 1.80 times that of its lower edge.", "The mean frequency is 272 cm⁻¹. By element it is 83 for Rb, 397 for Ni and 315 for F. At 298 K the root-mean-square displacement along one axis is 0.147 Å for Rb, 0.128 Å for Ni and 0.159 Å for F.", "The zero-point energy is 50.6 meV per atom, and the vibrational free energy, with it, is 3 meV per atom at 298 K, −114 at 600 K and −326 at 1000 K. At 298 K the entropy is 28.9 and the heat capacity at constant volume 20.8 J/(K·mol of atoms), which is 83% of 3R. These leave out anharmonicity and thermal expansion.", "For this check both codes moved the atoms by about 0.025 Å, and not the first run's 0.003, so our test by energy that the electrons kept their state is looser. VASP's energy at rest isn't tested, since the codes' energies can't be compared.", "VASP repeated the forces on our DFT code's structure."], "run_times": {"this_calculation": ["Our DFT code, r²SCAN+U single point, 4 runs (9 atoms, 128 k-points): 21 to 24 s each on 4 vCPUs (AMD EPYC), summing to 89 s.", "Our DFT code, r²SCAN+U single point, 18 runs: from 11 s (18 atoms, 64 k-points) to 33 s (36 atoms, 32 k-points) on 16 vCPUs (AMD EPYC), summing to 6.6 min.", "phonopy, phonon spectrum and thermal properties from given force constants (9 atoms): 2 s on 4 vCPUs (Intel Xeon)."]}}], "notes_on_the_results": {"notes": ["The zone's boundary is listed only where a wave doubles the cell. The softest mode there has 45% of its kinetic energy on Rb, 35% on F and 19% on Ni, and moves the atoms mostly across the wavevector."]}, "run_times": {"this_property": ["Our DFT code, r²SCAN+U single point, 5 runs (9 atoms, 128 k-points): 7 to 18 s each on 4 vCPUs (AMD EPYC), summing to 72 s.", "Our DFT code, r²SCAN+U single point, 18 runs: from 11 s (18 atoms, 64 k-points) to 50 s (36 atoms, 32 k-points) on 16 vCPUs (AMD EPYC), summing to 7.6 min.", "Our DFT code, r²SCAN+U DFPT permittivity and Born charges with their ground state (9 atoms, 4×4×4 k-mesh): 29 s on 4 vCPUs (AMD EPYC).", "phonopy, phonon spectrum and thermal properties from given force constants (9 atoms): 3 s on 4 vCPUs (AMD EPYC).", "phonopy, phonon density of states from given force constants (9 atoms): 2 s on 4 vCPUs (AMD EPYC).", "phonopy, phonon dispersion from given force constants (9 atoms): 2 s on 4 vCPUs (AMD EPYC).", "Together these used 2.1 vCPU-hours."]}}